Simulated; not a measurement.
{"formula": "Ti2Nb3Mo2", "space_group": "C2/m", "property": "relaxed structure and formation energy", "method": {"name": "r²SCAN", "program": "dft", "known_error": "On alloys and other crystals with few anions or none in our tests, it missed measured formation enthalpies by 0.05 eV per atom and volumes by 1.5% on average. Its competing phases and elements may have used any of our builds. Put on one zero, their energies agreed within 0.13 meV per atom in nine of ten, but about one magnetic run in fifty ended in another state."}, "notes": ["A learned potential took the relaxation's first steps, and DFT finished it. No distortion of lower symmetry was looked for, except any that an order of spins or orbitals brings, so the crystal may be unstable against one.", "The hull is built from a list of measured and predicted phases of these elements, in the same method. Most of those were relaxed by a learned potential and then loosely by DFT, which in a few left the potential's cell as it was.", "In our tests the cohesive energies of 22 transition metals missed by 0.4 eV per atom on average, and a compound carries its elements' errors in proportion.", "The states at the Fermi level are averaged over about 0.1 eV.", "A label such as Nb1 counts that element's sites, in the structure's order.", "The formation energy is relative to ω-Ti (lower in r²SCAN than its usual form), bcc Nb and bcc Mo.", "Our list of phases has no other structure of this formula, so none was compared."], "values": {"formation_energy_eV_per_atom": -0.032, "energy_above_hull_meV_per_atom": 52, "cohesive_energy_eV_per_atom": 5.74, "band_gap_eV": 0.0, "states_at_fermi_level_per_eV_per_atom": 1.33, "unenhanced_sommerfeld_coefficient_mJ_per_K2_per_mol_of_atoms": 3.14, "density_g_per_cm3": 7.97, "volume_Å3_per_atom": 16.86, "magnetic_order": "none", "dimensions_of_bonding": 3, "is_polar": false, "nearest_neighbours_Å": {"Nb–Mo": 2.68, "Ti–Mo": 2.71}, "neighbours": {"Ti": "5 Mo (2 at 2.71 to 2.74 and 3 at 3.20 to 3.36 Å), 7 Nb at 2.79 to 3.24 Å and 2 Ti at 2.86 and 3.02 Å", "Nb1": "6 Mo (2 at 2.72 and 4 at 3.26 Å), 4 Nb (2 at 2.77 and 2 at 3.23 Å) and 4 Ti at 2.79 Å", "Nb2": "4 Mo (1 at 2.68, 2 at 2.86 and 1 at 3.24 Å), 5 Nb (2 at 2.77 to 2.80 and 3 at 3.19 to 3.23 Å) and 5 Ti (1 at 2.82, 2 at 2.90 and 2 at 3.24 Å)", "Mo": "7 Nb (4 at 2.68 to 2.86 and 3 at 3.24 to 3.26 Å), 5 Ti (2 at 2.71 to 2.74 and 3 at 3.20 to 3.36 Å) and 2 Mo at 2.83 Å"}, "lowest_mixture_of_other_formulas": [{"formula": "Nb3Mo2", "space_group": "I4/mmm", "share_of_atoms": 0.714, "formation_energy_eV_per_atom": -0.117, "structure_is_from": "Alexandria"}, {"formula": "Ti", "share_of_atoms": 0.286}], "energy_above_that_mixture_meV_per_atom": 52}, "structure": {"cell": {"a": 9.502, "b": 4.681, "c": 5.322, "beta": 94.17}, "sites": [["Ti", "4i", 0.4341, 0, 0.7329], ["Nb", "2a", 0, 0, 0], ["Nb", "4i", 0.145, 0, 0.5675], ["Mo", "4i", 0.2804, 0, 0.1435]], "relaxed_in": "r²SCAN", "before_relaxation": {"source": "a calculated one from the Alexandria database", "space_group": "C2/m", "cell": {"a": 9.495, "b": 4.688, "c": 5.365, "beta": 94.52}, "sites": [["Ti", "4i", 0.4339, 0, 0.7299], ["Nb", "2a", 0, 0, 0], ["Nb", "4i", 0.1445, 0, 0.5681], ["Mo", "4i", 0.2817, 0, 0.1437]]}}, "notes_on_the_results": {"notes": ["No lower state came from starting with parallel or opposed spins."]}, "run_times": {"relaxation_and_ground_state": ["The learned potential PET-MAD, first guess at the structure, which DFT may not use (7 atoms): 14 s on 4 vCPUs (AMD EPYC).", "r²SCAN single point, 17 runs (7 atoms): from 12 s (384 k-points, light settings) to 44 s (300 k-points, spin-polarised, light settings) on 4 vCPUs (Intel Xeon), summing to 8.0 min.", "r²SCAN single point, 5 runs: from 7 s (14 atoms, 150 k-points, spin-polarised, light settings) to 22 s (14 atoms, 160 k-points, spin-polarised, light settings) on 16 vCPUs, summing to 64 s.", "r²SCAN relaxation, 2 runs (7 atoms): 20 s (847 k-points, 4 steps) and 28 s (320 k-points, 7 steps) on 16 vCPUs (Intel Xeon).", "r²SCAN single point with band energies (7 atoms, 384 k-points, bands at 540 k-points): 12 s on 16 vCPUs (Intel Xeon).", "Together these used 66 vCPU-minutes."]}}